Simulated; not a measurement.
{"formula": "La2YScO6", "space_group": "P2_1/c", "property": "band gap under pressure", "method": {"name": "r²SCAN, from cells of slightly less and more volume with the shape and atoms relaxed, at 0 K", "program": "dft", "known_error": "In our tests of r²SCAN on nine mostly stiff crystals without moments, the gap's dE/d ln V was on average 1.0 eV from the measured one and its dE/dP 7 meV per GPa, though a soft crystal's error per GPa can be many times that."}, "notes": ["The remaining notes are on the crystal's structure and ground state.", "The gap in r²SCAN is typically 20 to 30% too narrow, by our tests."], "values": {"gap_slope_with_pressure_meV_per_GPa": 10.6, "gap_slope_with_log_volume_eV": -1.64, "least_direct_gap_slope_with_log_volume_eV": -1.91, "hydrostatic_bulk_modulus_GPa": 155}, "structure": {"cell": {"a": 5.776, "b": 5.957, "c": 10.094, "beta": 124.6}, "sites": [["La", "4e", 0.264, 0.0488, 0.7496], ["Y", "2a", 0, 0, 0], ["Sc", "2d", 0.5, 0, 0.5], ["O", "4e", 0.1428, 0.0466, 0.2583], ["O", "4e", 0.266, 0.6915, 0.06], ["O", "4e", 0.374, 0.2056, 0.0631]], "relaxed_in": "r²SCAN", "starting_structure": "a calculated one from the Alexandria database"}, "ground_state": {"method": "r²SCAN", "program": "dft", "energy_above_hull_meV_per_atom": 21, "band_gap_eV": 4.71, "magnetic_order": "none"}, "notes_on_the_results": {"notes": ["With 2% less and more volume (steps of 0.02 in ln V), and the shape and atoms relaxed, the pressure changes by +3.24 and −2.97 GPa, which is a bulk modulus of 155 GPa. Each 1% of volume changes a by 0.28%, b by 0.30% and c by 0.36%, and the angles too.", "The r²SCAN gap changes by +31 meV when squeezed and by −35 meV when stretched, so dE/d ln V is −1.64 eV and dE/dP is 10.6 meV per GPa.", "The least direct gap changes by +36 meV when squeezed and by −40 meV when stretched, so its dE/d ln V is −1.91 eV and its dE/dP is 12.3 meV per GPa."]}, "run_times": {"this_property": ["r²SCAN relaxation in a fixed cell, 9 runs (20 atoms, 140 k-points): from 13 s (1 step) to 25 s (4 steps) on 16 vCPUs (AMD EPYC), summing to 2.9 min.", "r²SCAN single point with band energies, 3 runs (20 atoms, 36 k-points, bands at 60 k-points): 10 s each on 16 vCPUs (AMD EPYC), summing to 30 s.", "Together these used 54 vCPU-minutes."]}}